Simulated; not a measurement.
{"formula": "Sr2YTaO6", "space_group": "P2_1/c", "property": "point defect", "of": {"defect": "W on Ta's site"}, "method": {"name": "r²SCAN supercell at one k-point, searched from several starting structures in PBEsol, relaxed in VASP, given its energies by single points in our DFT code, corrected for its size, and set against HSE06's band edges", "program": "VASP 6.6.1 for the supercells' structures, with our DFT code for their energies, our DFT code for the band edges and the permittivity, and pydefect 0.10.1 for the correction", "known_error": "Twenty donors' levels were 0.15 eV from measured ones on average, but the seven deeper than 0.1 eV were 0.4 off and the worst 1.4; formation energies were 0.5 eV off for Schottky and Frenkel pairs, nearly all in halides, and a like calculation of neutral oxygen vacancies was 0.8 eV off. All those tests but the oxygen vacancies' had VASP's energies for the supercells, and not our DFT code's. The cells weren't relaxed again in our DFT code, which would usually change the energies only slightly. A capture's relaxation and emission peak are more sensitive to that."}, "notes": ["Charges from +1 to −3 were calculated, in a supercell of 80 atoms whose images lie 11.6 Å apart. There, at one mean-value k-point, away from Γ, VASP relaxed 21 defect structures with PBEsol, and then, with r²SCAN, the best at each charge that the defect held. A relaxation stops, often at its first step in the second functional, once it is predicted to gain under 4 meV more in the first or 8 meV in the second, and that gain is counted. One that runs out of steps may have up to 50 meV left. The size correction (after Kumagai and Oba) uses a static permittivity of 24 to 29 by axis.", "Spin–orbit coupling is left out, though it is strong in the 5d shell of W, so any level or spin that involves that shell is less sure.", "The remaining notes are on the crystal's structure and ground state.", "In a wide-gap oxide of Ti, V, Nb, Ta, Mo or W, the gap in r²SCAN is typically 0 to 15% below the measured edge of absorption, by our tests."], "caution": "Some of these results are doubtful; see the notes after them.", "values": {"host_band_gap_eV": 5.47, "stable_charges": [1, 0, -1, -2], "further_charges_may_be_stable": true, "transition_levels": [{"charges": "+1/0", "above_valence_band_eV": 4.21, "below_conduction_band_eV": 1.27}, {"charges": "0/-1", "above_valence_band_eV": 4.7, "below_conduction_band_eV": 0.78}, {"charges": "-1/-2", "above_valence_band_eV": 5.22, "below_conduction_band_eV": 0.25}], "formation_energy_with_fermi_level_at_valence_band_top_eV": {"+1": -3.69, "0": 0.52, "-1": 5.22, "-2": 10.44, "-3": 16.89}, "formation_energy_with_fermi_level_in_mid_gap_eV": -0.95, "growth_for_these_energies": {"favours_the_defect": "most", "chemical_potentials_from_elements_at_0_K_eV": {"W": 0.0, "Ta": -3.2}, "in_equilibrium_with": ["elemental W", "solid Y₂O₃ from the Materials Project", "solid Sr₃WO₆ from the Materials Project", "solid Sr₇W₄O₁₉ from the Materials Project"]}, "unpaired_electrons": {"+1": 0, "0": 1, "-1": 2, "-2": 3}, "capture_of_a_carrier": {"charge_before": 0, "captures": "hole", "zero_phonon_line_eV": 4.21, "relaxation_energy_eV": 0.99, "mean_phonon_energy_meV": 83, "huang_rhys_factor": null, "classical_barrier_to_nonradiative_capture_eV": null, "emission_peak_if_radiative_eV": 3.22, "emission_width_at_300_K_eV": 0.7}}, "structure": {"cell": {"a": 5.808, "b": 5.883, "c": 10.069, "beta": 125.03}, "sites": [["Sr", "4e", 0.258, 0.0362, 0.7497], ["Y", "2a", 0, 0, 0], ["Ta", "2d", 0.5, 0, 0.5], ["O", "4e", 0.1848, 0.0237, 0.2655], ["O", "4e", 0.2678, 0.6973, 0.041], ["O", "4e", 0.3502, 0.226, 0.0447]], "relaxed_in": "r²SCAN", "starting_structure": "a measured one from the Crystallography Open Database"}, "ground_state": {"method": "r²SCAN", "program": "our DFT code", "energy_above_hull_meV_per_atom": 0, "magnetic_order": "none"}, "notes_on_the_results": {"notes": ["Aligned by the mean electrostatic potential, HSE06's valence-band top lies 0.76 eV below r²SCAN's, and its conduction-band bottom 0.29 eV above r²SCAN's, whose gap is 4.42 eV with the supercell's settings. These values leave out spin–orbit coupling, which narrows the ground state's gap by 0.05 eV. Unless it is said below, a deep level stays put while those edges move, so its depth changes by that edge's shift.", "The formation energies and levels are from single points in our DFT code with r²SCAN, at the same k-point, on the structures that VASP relaxed: the perfect cell's and the defect's at charges of +1, 0, −1, −2 and −3. The elements' energies are our DFT code's too, as the chemical potentials are. The structures, the spins, the orbitals that decide which states count and the relaxation that follows a capture are VASP's. So are r²SCAN's own gap and band edges above, and the energy by which the perfect crystal traps a carrier, which therefore compares only roughly with the energies here.", "At a charge of +1, it has 6 O at 1.94 Å, where Ta had 6 O at 2.00 Å. At a charge of 0, with one unpaired electron and 83% of the atoms' spin on one W, it has 6 O at 1.95 to 2.01 Å, where Ta had 6 O at 2.00 Å. At a charge of −1, with two unpaired electrons and 84% of the atoms' spin on one W, it has 6 O at 2.02 to 2.06 Å, where Ta had 6 O at 2.00 Å. At a charge of −2, with three unpaired electrons and 81% of the atoms' spin on one W, it has 6 O at 2.08 Å, where Ta had 6 O at 2.00 Å.", "At a charge of 0 the defect can capture a hole from the valence-band top, which frees 4.21 eV. The atoms then move, by 1.7 amu^½ Å in mass-weighted distance, and give 0.99 eV to phonons, so the emission peaks at 3.22 eV. Of that relaxation, 0.40 eV is the correction for the cell's size, mostly for the ions' polarisation beyond it. The motion and its forces are only those within the cell. By the forces that set off that motion, the phonons' mean energy is 83 meV. That makes the band 0.67 eV wide at half its height in the cold, and 0.70 eV at 300 K. The classical barrier to capture and the Huang–Rhys factor are too sensitive to the small forces that were left on the initial structure to be given. Any error in HSE06's gap passes into these energies. Stiff modes rule the phonons' mean energy, so a Huang–Rhys factor made from it would be a lower bound. This isn't the light of a transition within W's own d or f shells, which wasn't calculated. The hole is taken from its band's edge, though by this method it first traps itself in this crystal, by 0.72 eV, which would lower the zero-phonon line by as much. In our tests in GaN, this method's emission peaks were 0.15 to 0.9 eV too low.", "Where W has a partly filled d or f shell, its levels are less sure, since r²SCAN misplaces such a shell. At a charge of −3 a state with two unpaired electrons lay lowest in PBEsol, but had some of its charge in a band. So the one that was kept, with no unpaired electrons, may be an excited state, and that charge more stable than it seems. That near the conduction-band bottom, and at so high a charge, (−1/−2) may not lie in the gap at all, given the error of the correction for the cell's size.", "O₂ is taken as no richer than at 1000 K and 1 bar, and all else is at 0 K. With the Fermi level less than 3.69 eV above the valence-band top, or less than 0.26 eV below the conduction-band bottom, its energy is below zero, so it would form until it had pushed the Fermi level back.", "At a charge of −3, where it isn't stable, the last carriers may be the band's own, which only so small a cell holds near the defect. The level (−1/−2) lies inside r²SCAN's own conduction band, and would leave the gap if it moved with that edge to HSE06's. By this method, the last electron at a charge of −2 is bound hardly more deeply, if at all, than one that traps itself in the perfect crystal, which gains 0.22 eV with its self-interaction avoided. So it may belong or pass to the host, and that charge may not be stable. Each charge's spin was chosen at a k-point that splits degenerate levels, and in PBEsol unless another came close there, so a higher one may be the true one. Only the nearest neighbours are listed, so longer bonds may be left out. In such a compound of Ta, HSE06's gap may be too wide as well as too narrow, and the levels' depths err with it. The edges' error also passes into the formation energies of charged states, and of those with a shallow or localised carrier."]}, "run_times": {"this_property": ["Our DFT code, r²SCAN single point, 7 runs: from 21 s (20 atoms, 36 k-points) to 50 s (80 atoms, 1 k-point, spin-polarised, charged cell) on 4 vCPUs (Intel Xeon), summing to 4.0 min.", "Our DFT code, HSE06 single point with band energies (20 atoms, 24 k-points, bands at 4 k-points): 85 s on 16 vCPUs (AMD EPYC).", "Our DFT code, r²SCAN single point with band energies (20 atoms, 64 k-points, bands at 4 k-points): 37 s on 4 vCPUs (Intel Xeon).", "Our DFT code, r²SCAN DFPT Γ-point phonons, permittivity and Born charges with their ground state (20 atoms, 36 k-points, further k-points of its own for the field's response): 33 s on 16 vCPUs (AMD EPYC).", "pydefect, finite-size charge corrections, 26 runs: 1 to 3 s each on 4 vCPUs (AMD EPYC), summing to 54 s.", "Its runs, timed or not, include those on the perfect crystal, and any on an element, but not those behind its hull of competing phases."]}}